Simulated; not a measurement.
{"material": "amorphous N₄₀Si₃₀B₁₅H₁₅ at 2.541 g/cm³", "nominal_atomic_percent": {"B": 15.0, "H": 15.0, "N": 40.0, "Si": 30.0}, "how_its_cells_were_made": "Learned potentials (NEPs) cooled 6 melts of about 113 atoms (starting temperature 3700 to 4000 K) at 8 to 8.8 K/ps, at the stated density. Of several coolings of each, the amorphous one of lowest energy was annealed by the learned potential PET-MAD. The amorphous ones were 6 from the NEP fitted to PBEsol. VASP, in r²SCAN+rVV10 without spin, then relaxed each glass's atoms at 0 K. Springs hindered gas molecules from forming while it was hot. The density is an input. So fast a quench leaves far more dangling bonds than a real film has, and the composition may really crystallise or unmix.", "cells": 6, "density": {"method": "It's an input.", "g_per_cm3": 2.54}, "pressure": {"method": "The static pressure at that density, in r²SCAN+rVV10 by our DFT code.", "known_error": "It was within 1.5 GPa of VASP's in 19 films. It depends on the quench, and isn't a prediction of a deposited film's stress.", "gpa": 1.2}, "thermal_conductivity": {"method": "Calculated by the harmonic theory of Allen and Feldman, in r²SCAN+rVV10 without spin, by our plane-wave PAW DFT code. That relaxed each cell's atoms again at its volume, to 0.003 eV/Å, and found its force constants by perturbation theory, at 500 eV and the k-point (¼, ¼, ¼). They were interpolated to 4×4×4 wavevectors, with the long-ranged forces of the Born charges. A mode's diffusivity sums its couplings to the others by the heat flux, and we gave that sum's delta function a Gaussian's standard deviation of 1.8 to 1.9 meV, which is four spacings of the lower half of the modes. The modes have Bose–Einstein statistics, and the structure is frozen at every temperature. Anharmonicity, the long free paths of sound waves, any electrons' heat and a film's interfaces are left out.", "known_error": "It failed its check, and can read far too low. For 17 films of silicon nitride, silicon and carbon at room temperature, it gave a median 0.7 of the measured value, and 0.4 to 1.0 for eight in ten. It told them apart no better than one constant does. Hydrogenated silicon came out at a third of the measured value, and a bulk diamond-like carbon at under a tenth. Three carbon films read 0.8 to 1.5 at room temperature, and 0.4 to 0.9 at 100 K.", "numerical_tests": "In tests on ten networks' cells, more k-points moved the value at 300 K by 1% or less, and the Born charges' forces by up to 3%. Twice the atoms raised silicon's by 11%. VASP's force constants, with our own sum, agreed within about 1% in one cell.", "cautions": ["Some of these results are doubtful; see the notes after them."], "at_300_k_w_per_m_k": 1.05, "its_standard_error_over_the_cells": 0.02, "by_cell_at_300_k_w_per_m_k": {"1": 1.13, "2": 1.01, "3": 1.06, "4": 1.06, "5": 1.04, "6": 0.99}, "thermal_diffusivity_at_300_k_mm2_per_s": 0.527, "by_temperature_w_per_m_k": {"100 K": 0.41, "150 K": 0.64, "200 K": 0.816, "250 K": 0.948, "300 K": 1.05, "400 K": 1.19, "500 K": 1.27, "600 K": 1.32}, "notes_on_the_results": {"cautions": ["In every cell, halving or doubling the Gaussian changes the value at 100 K by 11 to 16%."]}}, "minimum_thermal_conductivity": {"method": "Cahill and Pohl's formula, for comparison, with the speeds of sound from Voigt's averages of VASP's r²SCAN+rVV10 elastic constants. For those a learned potential proposed how the ions follow a strain.", "known_error": "For 17 films, the value at 300 K was a median 0.75 of the measured one, and 0.55 to 1.5 for eight in ten. It told them apart no better than one constant does.", "longitudinal_and_transverse_speeds_km_per_s": [9.29, 5.31], "at_300_k_w_per_m_k": 1.6, "at_high_temperature_w_per_m_k": 2.3}, "thermodynamics": {"method": "Our harmonic sums over the same r²SCAN+rVV10 modes of our DFT code, at constant volume.", "known_error": "They weren't checked against measurements. They leave out anharmonicity, expansion, the glass transition and the configurational entropy.", "heat_capacity_j_per_g_k": {"100 K": 0.19, "150 K": 0.354, "200 K": 0.513, "250 K": 0.657, "300 K": 0.784, "400 K": 0.981, "500 K": 1.12, "600 K": 1.22}, "vibrational_entropy_at_300_k_j_per_k_and_mole_of_atoms": 9.22, "zero_point_energy_mev_per_atom": 134.0}, "vibrations": {"method": "Our sums over the same harmonic r²SCAN+rVV10 modes and Allen–Feldman diffusivities of our DFT code, with the cells pooled. A participation ratio is 1 where all atoms share a mode's energy equally.", "known_error": "They weren't checked against measurements. In four cells of various glasses, VASP's wavenumbers agreed within about 5 cm⁻¹ (root mean square). So small a cell describes the lowest band poorly, and overstates a localised mode's participation ratio.", "columns": ["per cent of the modes", "their mean diffusivity in mm²/s", "per cent of the conductivity at 300 K", "their mean participation ratio at Γ", "per cent of the infrared intensity at Γ, by the Born charges of every cell"], "by_wavenumber_per_cm": {"0 to 200": [7.9, 1.054, 30.8, 0.32, 0.5], "200 to 400": [20.5, 0.619, 40.9, 0.4, 2.6], "400 to 600": [18.1, 0.409, 18.3, 0.38, 7.8], "600 to 800": [16.7, 0.224, 6.2, 0.26, 19.7], "800 to 1000": [16.7, 0.173, 2.9, 0.19, 31.1], "1000 to 1200": [9.5, 0.122, 0.7, 0.12, 16.2], "1200 to 1400": [5.0, 0.112, 0.2, 0.07, 15.1], "1400 to 1600": [0.6, 0.053, 0.0, 0.03, 2.8], "1600 to 1800": [0.1, 0.035, 0.0, 0.01, 0.3], "2000 to 2200": [1.3, 0.001, 0.0, 0.01, 1.2], "2200 to 2400": [2.1, 0.002, 0.0, 0.01, 1.6], "2400 to 2600": [0.8, 0.001, 0.0, 0.01, 0.7], "2600 to 2800": [0.3, 0.0, 0.0, 0.01, 0.2], "3200 to 3400": [0.1, 0.0, 0.0, 0.01, 0.1], "3400 to 3600": [0.1, 0.0, 0.0, 0.01, 0.1]}}, "dielectric_response": {"method": "Perturbation theory in r²SCAN+rVV10 by our DFT code, on a shifted 2×2×2 mesh, with the ions' part from the harmonic modes at Γ. One soft mode can dominate that part in a cell, so these are medians over every cell.", "known_error": "These weren't checked against measurements, and defect levels in a quenched cell's gap can inflate them. In 16 cells the electronic constant was a median 7% above that of a method in VASP, and the static one 11%.", "electronic_dielectric_constant": 5.05, "static_dielectric_constant": 8.94, "mean_born_charges_e": {"B": 1.84, "H": -0.45, "N": -2.49, "Si": 2.62}}, "run_times": ["r²SCAN+rVV10 relaxation, perturbation theory with a field and Allen–Feldman sums in our DFT code, 6 runs (112 to 114 atoms): 591 to 987 s each on 16 vCPUs (AMD EPYC, Intel Xeon)."]}